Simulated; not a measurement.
{"formula": "Sr2Ca2Pt3", "space_group": "R-3m", "property": "Bader charges", "method": {"name": "r²SCAN, with Bader's analysis of the density", "program": "our DFT code", "known_error": "In our tests on over 100 crystals, our DFT code's and VASP's mean charges of an element differed by 0.01 e in the median, and by about 0.3 e at most, in perchlorates, where our DFT code's match a calculation with all the electrons."}, "notes": ["Sites are numbered by element in the order of the structure's list, and are given only where an element's atoms differ by 0.05 e or more.", "A Bader charge is not an oxidation state: in a salt it's usually smaller, and in an alloy it also counts how the atoms share the space.", "Our own script averages the atoms' charges, and gives any maximum of the density on a bond between two like atoms of a non-metal or metalloid to those atoms.", "Electrons between the atoms, as in an electride, count as an atom's unless the density has a maximum there.", "The values leave out spin–orbit coupling."], "values": {"mean_charges_e": {"Sr": 1.27, "Ca": 1.35, "Pt": -1.74}, "charges_of_unlike_sites_e": {"Pt1": -1.46, "Pt2": -1.89}, "mean_basin_volumes_Å3": {"Sr": 21.5, "Ca": 13.7, "Pt": 37.0}}, "structure": {"cell": {"a": 4.968, "c": 25.451}, "sites": [["Sr", "6c", 0, 0, 0.1224], ["Ca", "6c", 0, 0, 0.3712], ["Pt", "3a", 0, 0, 0], ["Pt", "6c", 0, 0, 0.2543]], "relaxed_in": "r²SCAN", "starting_structure": "a calculated one from the Alexandria database"}, "ground_state": {"method": "r²SCAN", "program": "our DFT code", "energy_above_hull_meV_per_atom": 59, "magnetic_order": "none"}, "run_times": {"this_property": ["Our DFT code, r²SCAN single point with Bader charges (7 atoms, 500 k-points): 12 s on 4 vCPUs (AMD EPYC)."]}}